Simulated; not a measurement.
{"material": "amorphous Ti₄₀Ta₃₅Y₂₅ oxide", "family": "amorphous high-κ oxides", "design": {"base": "Ta", "second": "Ti", "second_percent": 40, "third": "Y", "third_percent": 25, "fourth": null, "fourth_percent": 0, "nitrogen": 0}, "nominal_atomic_percent": {"O": 67.21, "Ta": 11.48, "Ti": 13.11, "Y": 8.2}, "method": "One cell of this glass, which learned potentials quenched from the melt and DFT then relaxed. One cell's values scatter about the glass's. Springs kept the hot anions from pairing. So fast a quench leaves more disorder than a real glass has, and the composition may really crystallise or unmix. VASP then calculated the cells in r²SCAN+rVV10 at one k-point, without spin. A cell counts as relaxed if no force is over 0.15 eV/Å. A learned potential proposes how the ions follow a strain or a field, and directions in which it slides are pinned. That can leave one cell's modulus a fifth too high. The moduli are Voigt's averages, an upper bound. Neighbours are counted within 1.32 times the cation's usual distance to its three nearest anions, and their means are over the cations. The mean bond length averages each kind of bond's median. The formation energy is from the elements' crystals and molecules, whose runs had their own cutoff and k-meshes, with no correction. The electrons' responses are plain r²SCAN's. The spectrum is of independent electrons on a finer mesh, with the empty bands raised by HSE06's shift. Tauc's line is fitted where α is 30,000 to 200,000 per cm, and no gap is given where it ends well below the cells' lowest transitions. The index is at 633 nm, from ε∞ in a finite field, with that spectrum's dispersion.", "check_against_measurements": {"summary": "Against measurements on dense films and bulk glasses of oxides and oxynitrides, this method's mean error, and its root-mean-square error in a change, were: density 1% low and 5% (45 cases); Young's modulus 18% low and 21% (29 cases); index 1% high and 3% (34 cases); dielectric constant κ 3% low and 37% (76 cases); Tauc gap 13% low and 23% (31 cases, and 1 with no value). Over amorphous materials of all sorts, they were 1% high and 2% for 50 bond lengths, and 1% high and 13% for 53 coordination numbers. No formation energy or thermal conductivity was compared.", "properties": {"density": {"bar": "met", "least_change_taken_as_resolved": "12%"}, "Young's modulus": {"bar": "missed, with an error in a change of 21% (23% among films), against a bar of 11% and 64% for predicting no change", "least_change_taken_as_resolved": "26%"}, "refractive index": {"bar": "missed, with an error in a change of 4.1% among films, against a bar of 3.5% and 19% for predicting no change", "least_change_taken_as_resolved": "7%"}, "dielectric constant κ": {"bar": "missed, with an error in a change of 37% (45% among films), against a bar of 15% and 90% for predicting no change", "least_change_taken_as_resolved": "57%"}, "Tauc gap": {"bar": "missed, with an error in a change of 23%, against a bar of 9% and 39% for predicting no change", "least_change_taken_as_resolved": "26%"}, "mean bond length": {"bar": "missed, with an error in a change of 2.7% among films, against a bar of 2% and 22% for predicting no change", "least_change_taken_as_resolved": "4%"}, "mean coordination number": {"bar": "missed, with an error in a change of 13% (15% among films), against a bar of 10% and 69% for predicting no change", "least_change_taken_as_resolved": "17%"}}}, "atoms_in_the_cell": {"O": 68, "Ta": 12, "Ti": 13, "Y": 8}, "density_g_per_cm3": 5.892, "youngs_modulus_gpa": 109.53, "mean_coordination": 5.909, "mean_bond_length_angstrom": 2.064, "formation_energy_ev_per_atom": -3.337, "static_dielectric_constant": 22.509, "refractive_index": 2.161, "tauc_gap_ev": 4.208, "bulk_modulus_gpa": 94.448, "shear_modulus_gpa": 41.91, "electronic_dielectric_constant": 4.462, "hse06_gap_between_levels_at_gamma_ev": 4.296, "failures": [], "structure_from_the_learned_potential": {"cubic_cell_side_angstrom": 10.913, "positions_angstrom": {"O": [[5.627, 0.603, 9.152], [2.475, 5.553, 2.395], [9.125, 8.514, 0.004], [3.469, 8.586, 5.428], [1.52, 8.711, 3.888], [5.908, 5.311, 2.387], [10.022, 8.395, 2.803], [10.203, 3.494, 2.404], [8.515, 1.86, 1.121], [5.254, 5.277, 8.924], [4.789, 7.696, 7.677], [0.52, 6.544, 9.29], [7.386, 9.691, 8.471], [8.067, 4.961, 4.144], [9.673, 7.899, 7.921], [5.903, 0.066, 5.118], [5.352, 8.823, 10.136], [10.728, 0.256, 0.052], [7.355, 7.453, 3.382], [8.77, 5.951, 1.551], [3.539, 1.188, 10.821], [0.693, 7.013, 6.078], [7.05, 6.968, 9.441], [4.591, 6.784, 3.904], [1.744, 3.795, 4.055], [7.775, 10.382, 2.995], [0.066, 4.488, 7.986], [5.34, 9.218, 3.314], [9.051, 7.953, 5.288], [3.155, 2.644, 6.604], [4.455, 10.333, 7.284], [5.239, 0.547, 1.541], [5.509, 3.458, 4.938], [10.806, 9.574, 5.672], [4.616, 6.098, 0.262], [3.477, 2.049, 3.694], [9.212, 2.006, 8.292], [2.135, 0.273, 5.349], [3.741, 5.438, 6.024], [7.021, 10.48, 0.186], [6.603, 4.079, 10.887], [0.282, 2.418, 5.8], [1.566, 2.032, 1.639], [10.834, 6.075, 3.731], [3.293, 10.132, 9.602], [9.121, 5.671, 6.493], [6.832, 7.889, 1.02], [4.481, 2.994, 9.089], [8.152, 2.282, 5.191], [10.141, 10.386, 8.324], [4.163, 3.299, 1.414], [6.144, 1.758, 6.935], [0.484, 5.28, 0.812], [10.828, 2.825, 10.438], [1.155, 8.475, 0.507], [7.927, 10.255, 6.133], [3.162, 7.499, 9.451], [7.379, 4.035, 7.931], [1.255, 1.407, 8.375], [6.691, 2.127, 2.91], [2.585, 4.585, 10.257], [2.879, 10.499, 2.411], [10.505, 0.65, 2.756], [6.265, 5.792, 6.196], [3.778, 7.926, 1.811], [9.199, 4.992, 9.914], [6.421, 8.112, 5.565], [1.756, 9.168, 7.6]], "Ta": [[0.75, 4.809, 2.705], [4.954, 10.713, 10.646], [7.419, 8.813, 10.156], [10.455, 1.841, 1.394], [4.672, 7.019, 5.832], [10.577, 1.228, 9.199], [7.396, 5.009, 9.467], [3.337, 1.49, 1.885], [6.28, 10.86, 7.19], [4.341, 4.139, 10.562], [1.987, 2.226, 5.237], [7.786, 6.396, 5.21]], "Ti": [[1.775, 9.496, 5.721], [4.937, 6.992, 9.545], [3.423, 8.952, 8.244], [10.734, 7.791, 4.478], [9.405, 9.417, 6.882], [6.514, 1.96, 4.809], [10.679, 6.311, 7.435], [0.13, 4.717, 9.883], [5.624, 7.054, 2.26], [8.576, 7.6, 1.844], [3.568, 8.912, 3.273], [6.838, 9.51, 4.397], [7.19, 0.693, 1.844]], "Y": [[7.812, 4.025, 2.131], [0.657, 9.811, 2.053], [3.368, 1.279, 8.439], [4.082, 4.44, 3.545], [0.116, 8.725, 9.602], [2.307, 6.655, 0.453], [5.168, 3.915, 7.068], [9.339, 3.367, 6.626]]}}, "structure_relaxed_by_dft": {"cubic_cell_side_angstrom": 10.899, "positions_angstrom": {"O": [[5.623, 0.598, 9.127], [2.468, 5.555, 2.404], [9.125, 8.503, 0.006], [3.447, 8.561, 5.422], [1.5, 8.7, 3.891], [5.894, 5.303, 2.386], [9.999, 8.396, 2.81], [10.174, 3.505, 2.396], [8.501, 1.844, 1.118], [5.267, 5.261, 8.925], [4.763, 7.66, 7.664], [0.533, 6.529, 9.28], [7.386, 9.665, 8.436], [8.061, 4.952, 4.133], [9.665, 7.877, 7.921], [5.901, 0.06, 5.112], [5.351, 8.814, 10.086], [10.707, 0.258, 0.064], [7.337, 7.456, 3.379], [8.749, 5.951, 1.552], [3.537, 1.213, 10.801], [0.693, 7.007, 6.076], [7.05, 6.953, 9.424], [4.58, 6.787, 3.882], [1.713, 3.794, 4.062], [7.771, 10.34, 2.961], [0.074, 4.475, 7.971], [5.328, 9.225, 3.346], [9.013, 7.971, 5.281], [3.159, 2.642, 6.602], [4.439, 10.311, 7.271], [5.222, 0.54, 1.539], [5.516, 3.457, 4.924], [10.796, 9.558, 5.688], [4.622, 6.087, 0.265], [3.463, 2.062, 3.699], [9.182, 1.986, 8.264], [2.148, 0.268, 5.342], [3.738, 5.408, 5.971], [7.009, 10.464, 0.176], [6.601, 4.059, 10.882], [0.278, 2.396, 5.817], [1.568, 2.053, 1.621], [10.804, 6.085, 3.737], [3.284, 10.125, 9.615], [9.108, 5.671, 6.487], [6.82, 7.896, 1.012], [4.493, 2.988, 9.078], [8.148, 2.263, 5.163], [10.122, 10.36, 8.336], [4.172, 3.303, 1.429], [6.138, 1.769, 6.919], [0.485, 5.281, 0.808], [10.8, 2.824, 10.424], [1.159, 8.462, 0.518], [7.914, 10.241, 6.107], [3.158, 7.491, 9.453], [7.379, 4.026, 7.908], [1.248, 1.378, 8.359], [6.667, 2.115, 2.895], [2.584, 4.573, 10.249], [2.865, 10.494, 2.405], [10.505, 0.663, 2.781], [6.251, 5.78, 6.175], [3.796, 7.942, 1.789], [9.198, 4.991, 9.899], [6.399, 8.102, 5.566], [1.757, 9.16, 7.607]], "Ta": [[0.737, 4.814, 2.709], [4.944, 10.696, 10.626], [7.423, 8.793, 10.135], [10.455, 1.842, 1.401], [4.661, 7.008, 5.811], [10.551, 1.224, 9.19], [7.393, 4.992, 9.453], [3.347, 1.5, 1.882], [6.267, 10.852, 7.176], [4.349, 4.131, 10.559], [1.986, 2.218, 5.237], [7.781, 6.386, 5.204]], "Ti": [[1.776, 9.484, 5.728], [4.939, 6.983, 9.52], [3.428, 8.945, 8.247], [10.719, 7.806, 4.471], [9.382, 9.392, 6.889], [6.503, 1.951, 4.79], [10.677, 6.288, 7.428], [0.149, 4.707, 9.876], [5.603, 7.04, 2.234], [8.558, 7.604, 1.843], [3.571, 8.917, 3.268], [6.878, 9.485, 4.402], [7.18, 0.687, 1.827]], "Y": [[7.788, 4.008, 2.125], [0.652, 9.807, 2.049], [3.359, 1.286, 8.435], [4.059, 4.464, 3.584], [0.14, 8.708, 9.588], [2.314, 6.652, 0.464], [5.174, 3.904, 7.054], [9.321, 3.357, 6.602]]}}, "run_times": ["melt and quench on the learned potential PET-MAD-S 1.6 (with VASP's single points, to correct its pressure), 6 runs (100 to 104 atoms): 6,214 to 6,959 s each on 4 vCPUs (AMD EPYC).", "r²SCAN+rVV10 relaxation in VASP, 6 runs (100 to 104 atoms): 341 to 679 s each on 16 vCPUs (AMD EPYC, Intel Xeon).", "r²SCAN response to a field in VASP, 4 runs (100 to 104 atoms): 1,177 to 3,114 s each on 16 vCPUs (AMD EPYC, Intel Xeon).", "r²SCAN+rVV10 force constants in VASP, 4 runs (100 to 104 atoms): 576 to 1,281 s each on 16 vCPUs (AMD EPYC, Intel Xeon).", "r²SCAN+rVV10 elastic constants in VASP, 6 runs (100 to 104 atoms): 1,162 to 1,955 s each on 16 vCPUs (AMD EPYC, Intel Xeon).", "HSE06 levels in VASP, 4 runs (100 to 104 atoms): 200 to 442 s each on 16 vCPUs (AMD EPYC, Intel Xeon).", "r²SCAN optical spectrum in VASP, 4 runs (100 to 104 atoms): 668 to 1,300 s each on 16 vCPUs (AMD EPYC, Intel Xeon).", "r²SCAN response to a field in VASP (again, by damped steps, as the Born charges had missed their sum rule) (101 atoms): 3,032 s on 16 vCPUs (AMD EPYC)."]}